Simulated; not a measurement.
{"formula": "Cu3Se2", "space_group": "R3m", "property": "plasma frequency and Fermi velocity", "method": {"name": "r²SCAN", "program": "The DFT code and BoltzTraP2 26.3.1", "known_error": "In our tests on 28 metals, its plasma frequencies missed the measured ones by 13% in the median and were mostly too high, most of all in the magnets Fe and FeSn, at 1.7 and 2.6 times the measured."}, "notes": ["BoltzTraP2 interpolated the bands from 266 irreducible k-points. The sums over the Fermi surface are at 300 K, without spin–orbit coupling. The plasma frequency is Drude's, unscreened. All electrons are taken to have one mean free path λ, which isn't calculated. Correlations that make electrons heavier are left out."], "caution": "The crystal's structure or ground state is in some doubt; see the notes after the results.", "values": {"plasma_frequency_eV": 3.83, "rms_fermi_velocity_1e5_m_per_s": 4.25, "resistivity_times_mean_free_path_1e-16_ohm_m2": 15.2, "lowest_plasma_frequency_eV": 3.65, "highest_plasma_frequency_eV": 3.91, "resistivity_times_mean_free_path_along_best_axis_1e-16_ohm_m2": 14.4, "resistivity_times_mean_free_path_along_worst_axis_1e-16_ohm_m2": 16.9}, "structure": {"cell": {"a": 3.965, "c": 19.71}, "sites": [["Cu", "3a", 0, 0, 0], ["Cu", "3a", 0, 0, 0.2419], ["Cu", "3a", 0, 0, 0.4925], ["Se", "3a", 0, 0, 0.1199], ["Se", "3a", 0, 0, 0.6229]], "relaxed_in": "r²SCAN", "starting_structure": "a calculated one from the Alexandria database"}, "ground_state": {"method": "r²SCAN", "program": "dft", "energy_above_hull_meV_per_atom": 50, "magnetic_order": "none"}, "notes_on_the_results": {"notes": ["The plasma frequency is 3.91 eV in the ab plane and 3.65 along c, with a root mean square of 3.83. On their own k-mesh, these sums have 0.55 states per eV and atom at the Fermi level.", "The resistivity times λ is 14.4 × 10⁻¹⁶ Ω m² in the ab plane and 16.9 along c, with a harmonic mean of 15.2.", "The remaining notes are on the crystal's structure and ground state.", "The crystal lies 50 meV per atom above another structure of this formula, a measured one (COD 9009856) in space group P-42_1m."]}, "run_times": {"this_property": ["r²SCAN single point with band energies, 3 runs (5 atoms, 500 k-points): from 13 s (bands at 98 k-points) to 46 s (bands at 320 k-points) on 4 vCPUs, summing to 1.7 min.", "BoltzTraP2, band interpolation and Boltzmann transport, 2 runs (5 atoms, 5 bands): 3 s (98 irreducible k-points) and 3 s (266 irreducible k-points) on 4 vCPUs (AMD EPYC).", "Together these used 7.3 vCPU-minutes."]}}